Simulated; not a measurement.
{"formula": "TiNi2Ir", "space_group": "P4/mmm", "property": "magnetic ground state among collinear orders", "method": {"name": "r²SCAN", "program": "dft", "known_error": "On metals of V to Ni other than oxides and halides in our tests, it told rightly whether a magnet has a net moment or is an antiferromagnet in 82 of 96, made strong magnets' net moments 14% too large on average, and gave moments to 13 of 22 that have no magnetic order. Its competing phases and elements may have used any of our builds. Put on one zero, their energies agreed within 0.13 meV per atom in nine of ten, but about one magnetic run in fifty ended in another state."}, "notes": ["The moments are spins alone, and a site's is that within a sphere whose radius is about 0.4 of its atom's shortest bond.", "The values with spin–orbit coupling rest on a further run, with no atom moved and the spins started along c. All the others leave it out.", "Moments that are too large can reverse the polarisation's sign, as they do in iron.", "In our tests r²SCAN made most magnetic metals' net moments too large, a few by over half. A weak moment can be several times too large, and even a large one may not be real."], "caution": "Some of these results are doubtful; see the notes after them.", "values": {"magnetic_order": "ferromagnetic", "kind_of_order_is_decided_in_this_method": true, "net_moment_μB_per_formula_unit": 0.63, "magnetisation_T": 0.15, "site_moments_μB": {"Ti": -0.11, "Ni": 0.37, "Ir": 0.12}, "spin_polarisation_at_fermi_level_percent": -56, "with_spin_orbit": {"sizes_of_spin_moments_μB": {"Ni": 0.35}, "net_spin_moment_μB_per_formula_unit": 0.6}, "without_it_on_the_same_k_points": {"sizes_of_spin_moments_μB": {"Ni": 0.36}, "net_spin_moment_μB_per_formula_unit": 0.62}, "list_of_orders": [{"order": "parallel spins", "energy_meV_per_magnetic_atom": 0}, {"order": "no moments", "energy_meV_per_magnetic_atom": 13.3}]}, "structure": {"cell": {"a": 3.64, "c": 3.766}, "sites": [["Ti", "1a", 0, 0, 0], ["Ni", "2e", 0, 0.5, 0.5], ["Ir", "1c", 0.5, 0.5, 0]], "relaxed_in": "r²SCAN", "starting_structure": "a calculated one from the Alexandria database"}, "ground_state": {"method": "r²SCAN", "program": "dft", "energy_above_hull_meV_per_atom": 0}, "notes_on_the_results": {"notes": ["By their coarse meshes of k-points, the list's energies can be several meV off.", "The polarisation is averaged over about 0.1 eV, and is negative since it favours the minority spin.", "DFT often gives a metal weak moments that the real one lacks, so this one's may not be real.", "This is the lowest state found from eight collinear starts. The list's distances and energies, per Ni, are from rougher runs with fewer k-points, on the structure relaxed from parallel spins. With the two compared states relaxed and with the full k-points, the best other state lies 12.7 meV per Ni higher."]}}